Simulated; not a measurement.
{"material": "LaRh₂ on AlGaN₂(0001)", "family": "contacts to nitride semiconductors", "design": {"semiconductor": "AlGaN2", "face": "(0001)", "contact": "LaRh2"}, "name": "LaRh₂ on AlGaN₂(0001)", "semiconductor": "AlGaN2", "semiconductor_face": "(0001)", "contact": "LaRh2", "contact_structure": "relaxed from COD 1539384", "contact_space_group": "Fd-3m", "spin": "none, so any magnetic order is left out", "terminating_element": null, "segregated_element": null, "method": "Periodic cells of alternating semiconductor and contact, each with two interfaces and its own orientation of the contact, which takes the strain. The learned potential PET-MAD chose each cell's endings and arrangement. Our DFT code then relaxed all but the semiconductor's middle in r²SCAN (PAW, 480 eV). A barrier joins r²SCAN's Fermi level to the bulk's HSE06 band edges through the electrostatic potential in that middle, with spin–orbit coupling in the valence edge. It is the named face's, and the interface energy is the mean of that face's and the opposite one's. The interface energy is against the bulk semiconductor and the strained contact, whose strain energy is the learned potential's, at the chemical potentials given, which are in the middle of any range that is left free, and against the pure element for any added atoms. That with no reservoir has each cell at the potentials that favour it least, of those that the two crystals allow with the difference between the two mixed elements held as given. A relaxation has settled once its forces are under 0.12 eV/Å and the next step promises under 0.03 eV, or once they are under 0.35 eV/Å and two steps have gained under 0.03 eV.", "check_against_measurements": {"summary": "This method failed its comparison with measurements on such contacts. Against published electron barriers of 13 contacts on GaN and AlN, it was 1.16 eV off (root mean square), though studies of n-type and p-type layers differ by more than that among themselves. Within one study, the difference between two contacts was 1.00 eV off, which is worse than the 0.42 eV of predicting none. AlGaN₂, BN, most compounds and interface energies are unchecked. That comparison came before the search was made to favour stoichiometric faces, and a rerun of most of its cases was still worse than predicting none. The calculated gaps of GaN and AlN are 3.15 and 5.61 eV, against a measured 3.43 (Liu et al., MRS Proceedings) and 6.02 (Physical Review B 82, 075208, 2010). So these values are this method's, and aren't known to be a real contact's.", "properties": {}}, "notes": ["with one cell, the barrier is that of the arrangement found, and another search could give a different one", "across this face the ordered alloy is a stack of pure planes, and each face is tried with only three of its four endings, so which parent compound's layer the contact meets, and a surplus of up to a plane, needn't be a preference", "on this polar face the barrier is rough, as the potential's slope in the semiconductor's middle is followed in a straight line to the face", "every interface is clean and at 0 K; the search lets the outer 3 to 4 Å of each crystal mix, which for a reactive metal can take up most or all of the contact, as that may be only 11 Å thick", "the search is short and can miss the lowest arrangement, and the barriers have no image lowering or band bending", "the k-mesh is shifted to leave out the zone's centre, so states at a band's very edge aren't sampled; a negative barrier means that the Fermi level lies in the band, and its size is rough", "VASP supplied the band edges' small steps from the k-mesh to the true extrema, and the spin–orbit shift", "the two mixed elements' chemical potentials differ as the energies of formation of AlN and GaN do, or as nearly as the contact allows", "in choosing the cells, any more or less N than a stoichiometric face has was priced at whichever end of the semiconductor's range of chemical potentials favours it least", "AlGaN₂ is an ordered crystal, which stands for the alloy with equal parts", "the search could add or remove outer atoms, so the element that meets the contact needn't be the one that usually ends this face"], "electron_barrier_eV": 1.38, "hole_barrier_eV": 2.8, "hse06_band_gap_eV": 4.18, "interface_energy_J_per_m2": 1.04, "interface_energy_with_no_reservoir_J_per_m2": 1.55, "values_are": "means over the cells", "cells_without_a_result": 0, "barrier_standard_error_eV": 0.27, "barrier_standard_error_is": "from the 0.27 eV by which such a contact's cells usually scatter", "chemical_potentials_against_the_elements_eV": {"Al": -2.6, "Ga": -0.65, "N": -0.65, "La": -1.1, "Rh": -0.55}, "cells": [{"contact_face": "(111)", "contact_strains_percent": [0.7, 0.7], "area_angstrom2": 25.7, "formula": "Al12Ga14La7N26Rh11", "electron_barrier_eV": 1.38, "hole_barrier_eV": 2.8, "interface_energy_J_per_m2": 1.04, "rough_electron_barrier_at_the_opposite_face_eV": 1.62, "k_mesh": [6, 6, 1], "largest_force_eV_per_angstrom": 0.067, "relaxation_settled": true, "thickest_mixed_layer_angstrom": 0.0, "contact_atoms": 18, "contact_atoms_over_3.6_angstrom_from_the_semiconductors": 12, "structure_from_the_learned_potential": {"lattice_angstrom": [[0.0, 5.448, 0.0], [-4.718, -2.724, 0.0], [-1.488, 0.697, 36.339]], "species": ["Rh", "Rh", "Rh", "La", "La", "N", "N", "N", "Ga", "Ga", "Ga", "N", "N", "N", "Al", "Al", "Al", "N", "N", "N", "Ga", "Ga", "Ga", "N", "N", "N", "Al", "Al", "Al", "N", "N", "N", "Ga", "Ga", "Ga", "N", "N", "N", "Al", "Al", "Al", "N", "N", "N", "Ga", "Ga", "Ga", "Al", "N", "N", "N", "Al", "Al", "N", "N", "La", "Ga", "Ga", "Rh", "Rh", "Rh", "La", "Rh", "La", "Rh", "Rh", "Rh", "La", "Rh", "La"], "cartesian_positions_angstrom": [[-3.975, 2.26, -14.582], [-3.904, -0.377, -14.576], [-1.506, 3.601, -14.577], [-1.571, 0.909, -12.795], [-3.146, -1.818, -12.31], [-1.599, 2.697, -10.591], [-3.112, -0.009, -10.592], [-0.012, 0.034, -10.591], [-1.529, 4.537, -9.839], [-3.172, 1.779, -9.84], [-0.021, 1.857, -9.839], [-1.567, 4.536, -7.903], [-3.151, 1.812, -7.903], [0.0, 1.822, -7.903], [0.0, 0.003, -7.31], [-3.143, -0.002, -7.31], [-1.576, 2.723, -7.31], [-3.146, -0.0, -5.433], [-0.001, 0.002, -5.433], [-1.575, 2.724, -5.433], [-4.719, -0.907, -4.754], [-1.573, 4.541, -4.754], [-3.147, 1.816, -4.754], [-4.718, -0.908, -2.798], [-1.573, 4.54, -2.798], [-3.145, 1.816, -2.798], [-3.145, 0.0, -2.226], [0.0, 0.0, -2.226], [-1.573, 2.724, -2.226], [-3.145, 0.0, -0.334], [0.0, 0.0, -0.334], [-1.573, 2.724, -0.334], [-4.718, -0.908, 0.334], [-1.573, 4.54, 0.334], [-3.145, 1.816, 0.334], [-4.718, -0.908, 2.3], [-1.573, 4.54, 2.3], [-3.145, 1.816, 2.3], [-3.145, 0.0, 2.872], [0.0, 0.0, 2.872], [-1.573, 2.724, 2.872], [-3.154, -0.003, 4.854], [-0.001, 0.006, 4.765], [-1.569, 2.722, 4.765], [-4.762, -0.932, 5.429], [-1.533, 4.519, 5.4], [-3.145, 1.864, 5.4], [-3.139, 0.003, 7.499], [-3.139, 1.834, 7.382], [-1.552, 4.537, 7.382], [-4.737, -0.919, 7.474], [-1.602, 2.75, 8.06], [-4.709, 2.687, 8.063], [-1.759, 2.856, 9.884], [-4.703, 2.513, 9.891], [-4.794, -0.93, 11.251], [-1.508, 4.51, 10.87], [-3.149, 1.9, 10.872], [-2.424, 0.435, 12.764], [-2.386, 3.165, 13.097], [-0.062, 4.491, 13.116], [-4.682, -1.038, 14.614], [-3.046, 1.627, 15.178], [-1.51, 4.399, 15.764], [-1.476, 1.632, 17.389], [-3.839, 0.268, 17.391], [-3.836, 2.992, 17.4], [-1.469, 4.347, 19.049], [-4.614, -1.104, 19.616], [-3.042, 1.623, 20.129]]}, "structure_relaxed_in_r2scan": {"lattice_angstrom": [[0.0, 5.448, 0.0], [-4.718, -2.724, 0.0], [-1.524, 0.661, 36.251]], "species": ["Rh", "Rh", "Rh", "La", "La", "N", "N", "N", "Ga", "Ga", "Ga", "N", "N", "N", "Al", "Al", "Al", "N", "N", "N", "Ga", "Ga", "Ga", "N", "N", "N", "Al", "Al", "Al", "N", "N", "N", "Ga", "Ga", "Ga", "N", "N", "N", "Al", "Al", "Al", "N", "N", "N", "Ga", "Ga", "Ga", "Al", "N", "N", "N", "Al", "Al", "N", "N", "La", "Ga", "Ga", "Rh", "Rh", "Rh", "La", "Rh", "La", "Rh", "Rh", "Rh", "La", "Rh", "La"], "cartesian_positions_angstrom": [[-4.015, 2.275, -14.615], [-3.891, -0.378, -14.607], [-1.532, 3.561, -14.615], [-1.572, 0.903, -13.018], [-3.141, -1.814, -12.309], [-1.6, 2.706, -10.554], [-3.115, -0.014, -10.555], [-0.002, 0.033, -10.556], [-1.527, 4.544, -9.844], [-3.165, 1.776, -9.846], [-0.026, 1.853, -9.846], [-1.566, 4.538, -7.882], [-3.151, 1.811, -7.882], [-0.001, 1.823, -7.883], [0.002, 0.004, -7.315], [-3.143, -0.003, -7.315], [-1.577, 2.724, -7.315], [-3.145, -0.001, -5.42], [0.0, 0.001, -5.42], [-1.574, 2.724, -5.42], [-4.718, -0.908, -4.76], [-1.572, 4.54, -4.761], [-3.146, 1.816, -4.76], [-4.718, -0.908, -2.798], [-1.573, 4.54, -2.798], [-3.145, 1.816, -2.798], [-3.145, 0.0, -2.226], [0.0, 0.0, -2.226], [-1.573, 2.724, -2.226], [-3.145, 0.0, -0.334], [0.0, 0.0, -0.334], [-1.573, 2.724, -0.334], [-4.718, -0.908, 0.334], [-1.573, 4.54, 0.334], [-3.145, 1.816, 0.334], [-4.718, -0.908, 2.3], [-1.573, 4.54, 2.3], [-3.145, 1.816, 2.3], [-3.145, 0.0, 2.872], [0.0, 0.0, 2.872], [-1.573, 2.724, 2.872], [-3.152, -0.004, 4.771], [0.001, 0.006, 4.764], [-1.566, 2.721, 4.765], [-4.722, -0.911, 5.45], [-1.569, 4.54, 5.417], [-3.145, 1.819, 5.418], [-3.131, 0.006, 7.895], [-3.144, 1.807, 7.367], [-1.575, 4.548, 7.366], [-4.722, -0.908, 7.448], [-1.604, 2.745, 8.003], [-4.715, 2.69, 8.01], [-1.772, 2.818, 9.832], [-4.74, 2.518, 9.844], [-4.818, -0.946, 11.178], [-1.629, 4.544, 10.698], [-3.173, 1.773, 10.687], [-2.489, 0.414, 12.696], [-2.464, 3.136, 12.962], [-0.13, 4.478, 12.996], [-4.727, -1.076, 14.509], [-3.105, 1.592, 15.059], [-1.555, 4.372, 15.631], [-1.536, 1.606, 17.261], [-3.903, 0.238, 17.272], [-3.9, 2.972, 17.248], [-1.528, 4.304, 18.907], [-4.675, -1.145, 19.46], [-3.095, 1.584, 19.908]]}}], "notes_on_the_results": {"notes": ["the search could add or remove atoms at the chemical potentials given, as if from a reservoir, and the interface energy includes what that gained; had the two crystals been their only source, with pure elements left over or the alloy's proportions shifted, the same cells would give 1.55 J/m², or less if those elements reacted in turn"]}, "run_times": ["structure search with the learned potential PET-MAD (70 atoms): 512 s on 16 vCPUs (AMD EPYC).", "r²SCAN relaxation in our DFT code (70 atoms): 175 s on 16 vCPUs (AMD EPYC).", "r²SCAN single point in our DFT code (70 atoms): 153 s on 16 vCPUs (AMD EPYC)."]}